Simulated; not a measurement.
{"property": "adsorption energy", "adsorbate": "BuOH", "adsorbate_name": "butanol", "adsorbate_formula": "C4H10O", "surface": "Ru(0001), with a quarter layer of O in hcp hollows (2×2)", "series": ["Adsorption of water and the alcohols, ROH, on Ru(0001), with a quarter layer of O in hcp hollows (2×2), changing the group R", "Adsorption of butyl compounds, BuX, on Ru(0001), with a quarter layer of O in hcp hollows (2×2), changing the head group X", "Adsorption of BuOH on metals with adsorbed O, changing the metal, with its usual cover of O", "Adsorption of BuOH on the metals, nitrides and oxides that meet in selective deposition, changing the surface", "Adsorption of BuOH on Ru(0001), changing how the surface is ended"], "definition": "The energy of the slab with one adsorbate, less those of the relaxed clean slab and the free adsorbate, so that a negative one means binding. It has no zero-point, thermal or spin–orbit term.", "method": "Plane-wave PAW DFT, with a dipole correction and Gaussian smearing of 0.2 eV, extrapolated to none. r²SCAN+rVV10 relaxed the slabs at a cutoff of 570 eV with a shifted 2×2 mesh, and their energies are single points with a shifted 3×3 mesh. rev-vdW-DF2 and vdW-DF2 each relaxed the lowest structure and its references again, with no search of its own (so a looser form may be lower in it) and with the slab scaled to its own lattice, at 510 eV (570 for vdW-DF2). The free adsorbate is in a box, at Γ with 0.01 eV of smearing, relaxed from a conformer that the learned potential OrbMol chose. The DFT code's cutoffs are the middle of a smooth edge, and its single points have its search for lower electronic states. The slab's runs have no spin.", "slab": "The slab was cut from the bulk crystal, with 4 atomic layers. The lowest 2 are held at the bulk's places. Its cell has 64 Ru and 4 O, and one adsorbate on one side, which is 0.99 per nm².", "search": "The learned potential PET-MAD with D3 and another learned potential proposed poses from 240 starts and 48 further moves. DFT took a few steps in 10 trials, and went on to relax 5. The search was for the whole molecule, and didn't look for its reactions, whose products may lie much lower. Starts were put in contact, so a barrier may lie between the gas and a structure here.", "known_errors": "This sort of face wasn't checked against measurements. On others r²SCAN+rVV10 mostly bound small adsorbates too strongly, with mean errors of 23% for atoms, radicals and CO on bare metals, 31% for other molecules there and 41% on bare conducting compounds. Against the RPA on its own structures, on Cu, Ru, Mo and TiN, r²SCAN+rVV10 bound molecules more strongly by 0.42 eV on average (44%, in 38 cases), and atoms and radicals by 0.45 eV (12%, in 17). rev-vdW-DF2 did so by 21% and 13%. In 70 random cases, two searches that were at least as thorough as this one differed by over 0.05 eV in five (by up to 1.2 eV, or about 50%), and in a sixth only one of them found a minimum with the molecule whole. So a lower structure is missed in a few per cent or more. In 25 cases, 1.3 to 2 times the area moved the energy by 0.02 eV on average (1%), and 0.19 at most. On ten metallic faces two more held layers moved CO's and O's energies by 0.06 eV on average (2%), and by 0.13 at most.", "adsorption_energy_eV": {"r²SCAN+rVV10": -1.41, "rev-vdW-DF2": -1.19, "vdW-DF2": -1.01}, "agreement": "The 3 functionals agree on the sign. They span 0.40 eV, or 28% of r²SCAN+rVV10's value.", "log10_of_the_desorption_rate_per_s": {"about": "Only an estimate, which takes the binding energy for the barrier. Its prefactor of 1e16 per second is assumed, and could be off by two or three powers of ten. Each 0.1 eV of error in the energy is about another, and r²SCAN+rVV10 mostly binds too strongly, so the true rate is probably higher, and may lie outside the range. A reaction may come first.", "150 °C": {"r²SCAN+rVV10": -1, "range_over_the_functionals": [-1, 4]}, "300 °C": {"r²SCAN+rVV10": 4, "range_over_the_functionals": [4, 7]}}, "in_r²SCAN+rVV10": {"geometry": {"about": "A bond here is a distance within 0.4 Å of the sum of two covalent radii, or 0.3 Å with H.", "binding": "Its O is bonded to 1 Ru of the surface. It donates 1 hydrogen bond.", "bonds_to_the_surface": {"adsorbate O (which had bonds to 1 C and 1 H) to surface Ru": {"ang": [2.24], "bond_index_ICOBI": [0.23]}}, "hydrogen_bonds_ang": [{"adsorbate O–H···O": 2.07}], "height_of_its_lowest_O_over_the_outermost_O_ang": 1.03, "its_most_changed_bonds_free_and_adsorbed_ang": {"C–O": [[1.427, 1.459]], "O–H": [[0.96, 0.972]]}, "angles_free_and_adsorbed_deg": {"at its bonded O": [[108.3], [108.7]]}, "largest_move_in_the_slab_but_for_H_ang": {"O": 0.06}, "shortest_distance_to_its_periodic_images_ang": 5.88}, "parts_of_the_energy_eV": {"straining_the_slab": 0.06, "straining_the_adsorbate": 0.05, "between_its_periodic_images_without_the_slab": 0.0, "joining_the_two_in_those_shapes": -1.52}, "rVV10's_term_within_the_whole_eV": -0.49, "bader_charges_e": {"net_on_the_adsorbate's_atoms": 0.06, "at_its_closest_bonds_before_and_after": {"adsorbate O (which had bonds to 1 C and 1 H)": [-1.12, -1.13], "surface Ru": [-0.01, 0.15]}}, "dipole_of_the_free_adsorbate_debye": 1.44, "work_function_clean_and_covered_eV": [5.29, 4.41], "d_band_centre_of_the_clean_site_from_the_fermi_level_eV": {"Ru": -1.64}, "other_relaxed_structures": [{"binding": "Its O is bonded to 1 Ru of the surface. It donates 1 hydrogen bond.", "closest_bonds": ["adsorbate O (which had bonds to 1 C and 1 H) to surface Ru, 2.24 Å"], "energy_from_the_same_zero_eV": -1.38}, {"binding": "1 of its H is bonded to 1 Ru of the surface. It donates 1 hydrogen bond.", "closest_bonds": ["adsorbate H (which had bonds to 1 C) to surface Ru, 1.93 Å"], "energy_from_the_same_zero_eV": -0.98}], "structure": {"about": "In Å, from the slab's nearest atom, with z along the outward normal.", "cell_ang": [[10.788, 0.0, 0.0], [-5.394, 9.343, 0.0], [0.0, 0.0, 28.0]], "adsorbate": ["C -1.59 -6.36 2.82", "C -1.15 -4.90 2.83", "C 0.26 -4.74 2.28", "C 0.68 -3.31 2.05", "O -0.15 -2.73 1.00", "H -0.92 -6.99 3.40", "H -2.60 -6.47 3.21", "H -1.60 -6.75 1.79", "H -1.19 -4.51 3.85", "H -1.84 -4.31 2.23", "H 1.00 -5.20 2.95", "H 0.35 -5.28 1.33", "H 0.51 -2.70 2.95", "H 1.73 -3.24 1.75", "H -0.12 -1.77 1.07"], "nearest_atoms_of_the_slab": ["O 0.00 0.00 0.00", "Ru 0.00 -3.05 -1.21", "O -2.70 -4.62 -0.04", "O 2.71 -4.62 -0.03", "Ru 1.28 -5.45 -1.17", "Ru -1.44 -0.76 -1.19", "Ru 1.44 -0.77 -1.18", "Ru -1.27 -5.46 -1.17", "Ru 2.71 -2.98 -1.17", "Ru -2.71 -2.97 -1.17", "Ru -2.70 -7.74 -1.26", "Ru 0.00 -7.65 -1.17", "O 0.00 -9.30 -0.03"]}}, "as_the_other_functionals_relaxed_it": {"rev-vdW-DF2": {"lattice_longer_by_percent": 0.5, "bond_from_its_O_to_Ru_ang": 2.25}, "vdW-DF2": {"lattice_longer_by_percent": 3.6, "bond_from_its_O_to_Ru_ang": 2.36}}, "orbital_levels_from_the_vacuum_eV": {"about": "An empty level within 1.2 eV of the vacuum is left out.", "r²SCAN+rVV10": {"free_adsorbate": {"highest_filled": -6.48}}}, "runs_below": "They are those on the slab with its adsorbate, and any that ran out of memory. The references' had like inputs, and are left out with their warnings. The first steps were stopped after six on purpose, which the DFT code can call a failure.", "run_times": ["relaxations with a learned potential, and not DFT (83 atoms): 41 s on one shared H100.", "search for poses with the learned potential PET-MAD-S 1.6.0 and D3 (83 atoms): 865 s on 16 vCPUs (AMD EPYC).", "r²SCAN+rVV10 first steps from several poses in the DFT code, 3 runs (83 atoms): 609 to 940 s each on 8 vCPUs (AMD EPYC).", "r²SCAN+rVV10 relaxation, 5 runs (83 atoms): 86 to 450 s each on 8 vCPUs (AMD EPYC).", "r²SCAN+rVV10 single point, 4 runs (83 atoms): 295 to 707 s each on 8 vCPUs (AMD EPYC).", "rev-vdW-DF2 relaxation (83 atoms): 412 s on 8 vCPUs (AMD EPYC).", "rev-vdW-DF2 single point (83 atoms): 134 s on 8 vCPUs (AMD EPYC).", "vdW-DF2 relaxation (83 atoms): 735 s on 8 vCPUs (AMD EPYC).", "vdW-DF2 single point (83 atoms): 142 s on 8 vCPUs (AMD EPYC)."]}